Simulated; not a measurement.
{"formula": "Y2MnSi", "space_group": "Amm2", "property": "plasma frequency and Fermi velocity", "method": {"name": "r²SCAN", "program": "The DFT code and BoltzTraP2 26.3.1", "known_error": "In our tests on 28 metals, its plasma frequencies missed the measured ones by 13% in the median and were mostly too high, most of all in the magnets Fe and FeSn, at 1.7 and 2.6 times the measured."}, "notes": ["BoltzTraP2 interpolated the bands from 369 irreducible k-points. The sums over the Fermi surface are at 300 K, without spin–orbit coupling. The plasma frequency is Drude's, unscreened. All electrons are taken to have one mean free path λ, which isn't calculated. Correlations that make electrons heavier are left out.", "These are the figures of the magnetic order that is given, and can change much with that order.", "The remaining notes are on the crystal's structure and ground state.", "r²SCAN can give a metal moments that are too large, or that the real one lacks, and can choose the wrong order."], "values": {"plasma_frequency_eV": 2.27, "rms_fermi_velocity_1e5_m_per_s": 2.46, "resistivity_times_mean_free_path_1e-16_ohm_m2": 26.4, "lowest_plasma_frequency_eV": 1.46, "highest_plasma_frequency_eV": 2.58, "resistivity_times_mean_free_path_along_best_axis_1e-16_ohm_m2": 20.1, "resistivity_times_mean_free_path_along_worst_axis_1e-16_ohm_m2": 67.6, "spin_polarisation_of_current_percent": -20}, "structure": {"cell": {"a": 4.143, "b": 4.073, "c": 11.121}, "sites": [["Y", "2a", 0, 0, 0], ["Y", "2b", 0.5, 0, 0.2853], ["Mn", "2a", 0, 0, 0.7081], ["Si", "2b", 0.5, 0, 0.5746]], "relaxed_in": "r²SCAN", "starting_structure": "a calculated one from the Alexandria database"}, "ground_state": {"method": "r²SCAN", "program": "dft", "energy_above_hull_meV_per_atom": 38, "magnetic_order": "ferromagnetic"}, "notes_on_the_results": {"notes": ["The plasma frequency is 2.58 eV along a, 2.57 along b and 1.46 along c, with a root mean square of 2.27.", "The resistivity times λ is 20.1 × 10⁻¹⁶ Ω m² along b, 20.3 along a and 67.6 along c, with a harmonic mean of 26.4.", "The mean plasma frequency is 1.43 eV for the majority spin and 1.75 eV for the minority spin, which add in squares. In these sums the two spins have 0.24 and 0.52 states per eV and atom, with root-mean-square velocities of 2.78 and 2.31 × 10⁵ m/s. With one relaxation time, the current's spin polarisation is 20%, in favour of the minority spin."]}, "run_times": {"this_property": ["r²SCAN single point with band energies, 3 runs (4 atoms, 2,304 k-points, spin-polarised): from 16 s (bands at 320 k-points) to 38 s (bands at 156 k-points) on 16 vCPUs, summing to 76 s.", "BoltzTraP2, band interpolation and Boltzmann transport, 2 runs (4 atoms, 5 bands): 3 s (156 irreducible k-points) and 4 s (369 irreducible k-points) on 4 vCPUs (AMD EPYC).", "Together these used 21 vCPU-minutes."]}}